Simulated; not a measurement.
{"material": "amorphous Al₀.₉Mg₀.₁O₁.₄₅ on Ge", "family": "amorphous insulators on silicon, germanium and other cubic channels", "design": {"channel": "Ge", "host": "Al", "guest": "Mg", "share": 0.1, "nitrogen": 0}, "what": "one cell of amorphous Al₀.₉Mg₀.₁O₁.₄₅", "formula": "Al46Mg5O74", "method": "Quenched from the melt with the learned potential PET-MAD, which also gave the vibrations, and relaxed with its cell in r²SCAN (our DFT code). The gap with vibrations is from one snapshot, so its difference from the gap at rest is noisy. A gap is at Γ. It passes over one filled level for every 20 anions, and up to as many empty ones that are spread over fewer than ten atoms. Our DFT code is version 0.2.0, and VASP is version 6.6.1, in our patched build r10. PET-MAD gives forces in two ways, as the gradient of its energy and by a quicker direct prediction, which needn't agree with it. This cell was quenched with the gradient, and the glasses in the method's own check against measurements with the direct forces. The optical permittivity is from r²SCAN in VASP.", "check_against_measurements": {"summary": "This method failed its check, against internal photoemission from one group on 12 channels and photoemission from seven groups on silicon. Between channels, a change in the insulator's conduction edge over the channel's valence edge was 0.68 eV off (root mean square), where 0.5 was allowed and predicting no change gives 0.70. A change of insulator was 0.69 eV off for electrons, against 0.64, and 0.87 for holes, against 0.92. Without silica, both were about twice as far off as predicting no change. Against internal photoemission, the conduction edges of insulators other than silica lay 0.5 eV too low on silicon, on average, and 0.5 eV too high on germanium. Barriers for holes were 0.7 eV too high on average, and Al₂O₃'s and HfO₂'s on silicon 0.9 to 2.3 eV too high. Nine of the alloy channels weren't compared, SiGe among them. The channel's gap, which the barrier for electrons subtracts, is unchecked, as are the density, the permittivity and the bonds.", "properties": {}}, "caveats": ["By our own rule, a cell is partly crystallised if its cations' strongest Bragg peak is over half a perfect crystal's. Glassy ones have 0.15 to 0.4 of it, and some lie between.", "The hybrid's gaps of these glasses can miss those of real films by about 2 eV either way. Silica's is 9.9 eV against a measured 8.9 (Afanas'ev and Stesmans, 2000)."], "quench_ps": 14.7, "partly_crystallised": false, "density_g_cm3": 2.973, "optical_permittivity_zz": 2.697, "gap_ev": {"r2scan": 4.445, "hse06": 5.512, "dielectric_dependent_pbe0": 7.475, "dielectric_dependent_pbe0_with_vibrations": 7.242}, "cations": {"Al": {"anions_around": 4.348, "median_bond_angstrom": 1.783}, "Mg": {"anions_around": 4.6, "median_bond_angstrom": 2.059}}, "largest_force_left_ev_angstrom": 0.025, "structure_from_learned_potential": {"lattice_angstrom": [[11.242, 0.0, 0.0], [0.0, 11.242, 0.0], [0.0, 0.0, 11.242]], "sites_fractional": [["O", 0.444, 0.0495, 0.3318], ["O", 0.1803, 0.9328, 0.128], ["O", 0.9929, 0.0395, 0.9898], ["O", 0.3286, 0.3425, 0.1811], ["Al", 0.3391, 0.1273, 0.8783], ["Al", 0.965, 0.042, 0.3467], ["Al", 0.9147, 0.7764, 0.3308], ["Al", 0.7899, 0.7353, 0.0842], ["O", 0.9714, 0.5234, 0.1525], ["O", 0.9688, 0.5164, 0.6732], ["Al", 0.0116, 0.1882, 0.6479], ["Al", 0.4465, 0.961, 0.655], ["Al", 0.573, 0.8908, 0.0885], ["O", 0.8513, 0.8788, 0.066], ["O", 0.8109, 0.9668, 0.8203], ["O", 0.0688, 0.1713, 0.8003], ["O", 0.6975, 0.3027, 0.4786], ["Al", 0.5993, 0.7568, 0.7613], ["Al", 0.0733, 0.7086, 0.6072], ["Al", 0.8767, 0.5507, 0.2798], ["O", 0.2757, 0.471, 0.3491], ["Al", 0.9254, 0.4617, 0.0029], ["Al", 0.571, 0.5806, 0.2914], ["Al", 0.8051, 0.997, 0.9712], ["O", 0.4769, 0.8685, 0.4923], ["Al", 0.2467, 0.3145, 0.3185], ["Al", 0.7559, 0.5671, 0.8695], ["Al", 0.3255, 0.5067, 0.2003], ["O", 0.5993, 0.9279, 0.2395], ["O", 0.6906, 0.0708, 0.4101], ["O", 0.8615, 0.2265, 0.6575], ["O", 0.0571, 0.898, 0.8033], ["O", 0.2387, 0.23, 0.9622], ["Al", 0.3564, 0.7236, 0.7998], ["O", 0.4754, 0.5483, 0.1715], ["Mg", 0.7024, 0.3338, 0.1723], ["O", 0.9175, 0.4277, 0.3891], ["O", 0.0317, 0.0374, 0.6075], ["Al", 0.3345, 0.417, 0.7833], ["Mg", 0.9231, 0.9248, 0.6906], ["O", 0.5933, 0.9062, 0.708], ["O", 0.9578, 0.0589, 0.1937], ["O", 0.3142, 0.2393, 0.4439], ["Al", 0.5018, 0.2016, 0.7131], ["Al", 0.0101, 0.9151, 0.1047], ["Al", 0.0739, 0.5263, 0.7825], ["Al", 0.2594, 0.2881, 0.5896], ["O", 0.1051, 0.2745, 0.2897], ["Al", 0.6141, 0.1606, 0.0218], ["O", 0.7798, 0.0179, 0.5984], ["O", 0.1724, 0.4055, 0.8038], ["O", 0.3001, 0.0103, 0.5503], ["O", 0.224, 0.5927, 0.1285], ["O", 0.1102, 0.2781, 0.5755], ["O", 0.7073, 0.7836, 0.5012], ["O", 0.8199, 0.699, 0.2318], ["O", 0.3641, 0.6558, 0.5068], ["O", 0.6405, 0.0015, 0.0006], ["Al", 0.2882, 0.8949, 0.0206], ["O", 0.8773, 0.9156, 0.3916], ["Al", 0.7034, 0.4506, 0.4511], ["Al", 0.5956, 0.0767, 0.2887], ["Al", 0.114, 0.2902, 0.8951], ["O", 0.2438, 0.008, 0.9135], ["O", 0.7478, 0.6905, 0.7673], ["O", 0.6376, 0.7516, 0.0673], ["O", 0.9978, 0.3084, 0.9983], ["Al", 0.7418, 0.9346, 0.4704], ["O", 0.4928, 0.7512, 0.8728], ["O", 0.1596, 0.8215, 0.5405], ["O", 0.4364, 0.0611, 0.7795], ["O", 0.3967, 0.4067, 0.9393], ["O", 0.789, 0.546, 0.5419], ["O", 0.6475, 0.1656, 0.7746], ["Al", 0.5518, 0.7214, 0.4892], ["O", 0.1258, 0.674, 0.754], ["O", 0.5329, 0.7267, 0.3291], ["O", 0.4499, 0.1697, 0.9916], ["Al", 0.9558, 0.5212, 0.5154], ["Al", 0.0829, 0.6172, 0.0778], ["O", 0.9261, 0.7639, 0.6151], ["O", 0.9401, 0.6421, 0.4009], ["Al", 0.7861, 0.6879, 0.6083], ["O", 0.0475, 0.542, 0.9378], ["O", 0.9121, 0.1714, 0.4184], ["O", 0.5162, 0.3671, 0.7437], ["O", 0.2617, 0.7741, 0.9186], ["Mg", 0.5141, 0.6447, 0.0133], ["Al", 0.1755, 0.8923, 0.2789], ["Al", 0.1483, 0.9784, 0.5299], ["O", 0.3636, 0.5715, 0.7668], ["Al", 0.0923, 0.0317, 0.8714], ["Al", 0.6952, 0.0215, 0.7335], ["Al", 0.9577, 0.2924, 0.3225], ["Al", 0.1099, 0.773, 0.8755], ["O", 0.1167, 0.5807, 0.5218], ["O", 0.7971, 0.1568, 0.9906], ["O", 0.3308, 0.2484, 0.7316], ["Al", 0.3215, 0.8084, 0.5176], ["Al", 0.4608, 0.8772, 0.3169], ["O", 0.8688, 0.2868, 0.1909], ["O", 0.5003, 0.1171, 0.5776], ["Al", 0.3934, 0.1059, 0.4647], ["O", 0.6317, 0.3197, 0.9985], ["O", 0.3563, 0.8277, 0.6807], ["O", 0.5642, 0.5318, 0.4461], ["Mg", 0.4704, 0.5282, 0.6202], ["O", 0.1165, 0.0037, 0.378], ["Al", 0.9292, 0.1804, 0.0837], ["Al", 0.2619, 0.5402, 0.4886], ["O", 0.4189, 0.8752, 0.1], ["O", 0.7132, 0.4896, 0.2806], ["O", 0.0488, 0.7634, 0.0201], ["Al", 0.7812, 0.1777, 0.5179], ["O", 0.6168, 0.1832, 0.1815], ["O", 0.3049, 0.8412, 0.3475], ["Al", 0.3594, 0.2912, 0.0393], ["Al", 0.5502, 0.4032, 0.8966], ["Mg", 0.7929, 0.2614, 0.8222], ["O", 0.8292, 0.4264, 0.8755], ["O", 0.5674, 0.6685, 0.6368], ["O", 0.8278, 0.6097, 0.0003], ["O", 0.0363, 0.8221, 0.2462], ["O", 0.3181, 0.433, 0.5937], ["O", 0.6069, 0.5442, 0.9039]]}, "structure_after_r2scan": {"lattice_angstrom": [[11.573, 0.176, -0.093], [0.176, 11.191, 0.151], [-0.093, 0.151, 10.987]], "sites_fractional": [["O", 0.4397, 0.0563, 0.3236], ["O", 0.181, 0.9257, 0.1249], ["O", 0.0049, 0.0377, 0.986], ["O", 0.3269, 0.345, 0.1827], ["Al", 0.3415, 0.1313, 0.8735], ["Al", 0.968, 0.0428, 0.3466], ["Al", 0.9198, 0.777, 0.3298], ["Al", 0.7894, 0.7368, 0.0832], ["O", 0.9704, 0.5232, 0.1621], ["O", 0.9568, 0.5221, 0.6812], ["Al", 0.0158, 0.1926, 0.6465], ["Al", 0.4467, 0.9634, 0.6534], ["Al", 0.5735, 0.8927, 0.0918], ["O", 0.8541, 0.8785, 0.0672], ["O", 0.8072, 0.9545, 0.8231], ["O", 0.082, 0.174, 0.797], ["O", 0.703, 0.3002, 0.4824], ["Al", 0.5989, 0.7513, 0.7569], ["Al", 0.0749, 0.7121, 0.607], ["Al", 0.8712, 0.5533, 0.2856], ["O", 0.2621, 0.4728, 0.3476], ["Al", 0.9257, 0.4483, 0.0157], ["Al", 0.5628, 0.5765, 0.3], ["Al", 0.7968, 0.9959, 0.9726], ["O", 0.4716, 0.8757, 0.4896], ["Al", 0.2364, 0.3183, 0.3142], ["Al", 0.7547, 0.5589, 0.8744], ["Al", 0.3222, 0.5089, 0.2001], ["O", 0.5969, 0.9299, 0.2447], ["O", 0.693, 0.0722, 0.4105], ["O", 0.8688, 0.2252, 0.6605], ["O", 0.0706, 0.9024, 0.8003], ["O", 0.2426, 0.2298, 0.9658], ["Al", 0.3625, 0.7243, 0.8016], ["O", 0.4681, 0.5528, 0.1755], ["Mg", 0.7045, 0.3323, 0.1673], ["O", 0.9192, 0.4265, 0.3915], ["O", 0.0336, 0.0418, 0.6037], ["Al", 0.3293, 0.4215, 0.7769], ["Mg", 0.9289, 0.9299, 0.6971], ["O", 0.5948, 0.9042, 0.7021], ["O", 0.9585, 0.0571, 0.1908], ["O", 0.3044, 0.2416, 0.4429], ["Al", 0.5057, 0.1988, 0.7082], ["Al", 0.012, 0.911, 0.0989], ["Al", 0.0665, 0.5283, 0.7885], ["Al", 0.2533, 0.287, 0.5913], ["O", 0.101, 0.2753, 0.2817], ["Al", 0.6025, 0.1611, 0.0253], ["O", 0.79, 0.0184, 0.5998], ["O", 0.1721, 0.4115, 0.8052], ["O", 0.2961, 0.0155, 0.55], ["O", 0.2178, 0.5902, 0.1226], ["O", 0.1068, 0.2874, 0.5727], ["O", 0.7172, 0.7914, 0.508], ["O", 0.8225, 0.7041, 0.2346], ["O", 0.346, 0.6507, 0.5057], ["O", 0.6394, 0.0051, 0.0036], ["Al", 0.2933, 0.8941, 0.0244], ["O", 0.8843, 0.9168, 0.3907], ["Al", 0.6983, 0.4488, 0.4566], ["Al", 0.5908, 0.0786, 0.2945], ["Al", 0.1199, 0.2909, 0.8955], ["O", 0.2542, 0.0093, 0.9121], ["O", 0.7438, 0.6826, 0.7643], ["O", 0.6397, 0.7549, 0.068], ["O", 0.0062, 0.301, 0.9978], ["Al", 0.7549, 0.9388, 0.4688], ["O", 0.4966, 0.7509, 0.8725], ["O", 0.1631, 0.8215, 0.5415], ["O", 0.4434, 0.0611, 0.7817], ["O", 0.397, 0.4061, 0.9366], ["O", 0.7845, 0.5468, 0.5393], ["O", 0.6515, 0.1605, 0.7624], ["Al", 0.5698, 0.75, 0.4911], ["O", 0.1234, 0.6713, 0.7588], ["O", 0.5358, 0.7267, 0.3356], ["O", 0.4477, 0.1682, 0.9955], ["Al", 0.9556, 0.5164, 0.5199], ["Al", 0.0758, 0.6121, 0.0806], ["O", 0.9313, 0.7692, 0.6209], ["O", 0.9369, 0.6431, 0.4097], ["Al", 0.8028, 0.6844, 0.6123], ["O", 0.0372, 0.534, 0.9444], ["O", 0.9117, 0.1734, 0.4124], ["O", 0.5109, 0.3613, 0.7373], ["O", 0.2687, 0.7741, 0.9214], ["Mg", 0.5238, 0.6426, 0.0163], ["Al", 0.1732, 0.8893, 0.2798], ["Al", 0.1504, 0.9798, 0.532], ["O", 0.3666, 0.5742, 0.7644], ["Al", 0.1051, 0.0332, 0.8715], ["Al", 0.6968, 0.0141, 0.7288], ["Al", 0.958, 0.2964, 0.315], ["Al", 0.12, 0.7736, 0.8768], ["O", 0.109, 0.5763, 0.5304], ["O", 0.8054, 0.1523, 0.9857], ["O", 0.3265, 0.2461, 0.7358], ["Al", 0.3231, 0.8051, 0.5168], ["Al", 0.453, 0.8816, 0.3046], ["O", 0.871, 0.2961, 0.1766], ["O", 0.4924, 0.1167, 0.5712], ["Al", 0.3851, 0.1073, 0.4586], ["O", 0.6294, 0.3126, 0.9878], ["O", 0.3597, 0.8307, 0.6801], ["O", 0.5542, 0.508, 0.4463], ["Mg", 0.4613, 0.5358, 0.604], ["O", 0.1159, 0.0027, 0.3757], ["Al", 0.9356, 0.175, 0.075], ["Al", 0.249, 0.5392, 0.4895], ["O", 0.4221, 0.8779, 0.1133], ["O", 0.711, 0.4952, 0.2834], ["O", 0.049, 0.761, 0.0163], ["Al", 0.7898, 0.1774, 0.5204], ["O", 0.6166, 0.1865, 0.1847], ["O", 0.3054, 0.8441, 0.3457], ["Al", 0.3587, 0.2917, 0.0404], ["Al", 0.5441, 0.4035, 0.8888], ["Mg", 0.7894, 0.2576, 0.8232], ["O", 0.8275, 0.4179, 0.8872], ["O", 0.5578, 0.6724, 0.6287], ["O", 0.8216, 0.6069, 0.0058], ["O", 0.0401, 0.8183, 0.2474], ["O", 0.3103, 0.4311, 0.5977], ["O", 0.6078, 0.5396, 0.9029]]}, "run_times": ["r²SCAN and HSE06 on the channel's crystal in our DFT code (8 atoms): 44 s on 16 vCPUs (Intel Xeon).", "melt and quench of the insulator on the channel with PET-MAD, 10 runs (256 atoms): 741 to 1,658 s each on 16 vCPUs (AMD EPYC, Intel Xeon).", "r²SCAN relaxation of the stack in our DFT code, 10 runs (256 atoms): 198 to 446 s each on 16 vCPUs (AMD EPYC, Intel Xeon).", "melt, quench and vibrations of the glass with PET-MAD, on its energy's gradient, 6 runs (125 atoms): 2,507 to 2,859 s each on 4 vCPUs (Intel Xeon).", "r²SCAN relaxation of the glass in our DFT code, 6 runs (125 atoms): 58 to 301 s each on 16 vCPUs (AMD EPYC, Intel Xeon).", "levels of the glass in our DFT code, once with HSE06 and twice with dielectric-dependent PBE0, 6 runs (125 atoms): 125 to 426 s each on 16 vCPUs (AMD EPYC, Intel Xeon)."]}